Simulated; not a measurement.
{"formula": "Sc6GaS4", "space_group": "Cmcm", "property": "electric field gradients and quadrupole couplings", "method": {"name": "r²SCAN", "program": "dft", "known_error": "In our tests on 74 crystals, 83 quadrupole couplings of various elements lay typically 10% from the measured ones, and within 25% four times in five, though small ones can be far off."}, "notes": ["The gradients are for atoms at rest. Vzz is the tensor's principal value of largest size. A coupling is the size of eQVzz/h, for the isotope's tabulated quadrupole moment Q (Stone, IAEA, INDC(NDS)-0833, 2021). A site's number counts its element's sites in the structure's order."], "caution": "Some of these results are doubtful; see the notes after them.", "structure": {"cell": {"a": 3.652, "b": 12.188, "c": 18.631}, "sites": [["Sc", "4a", 0, 0, 0], ["Sc", "4c", 0, 0.1594, 0.25], ["Sc", "8f", 0, 0.274, 0.5864], ["Sc", "8f", 0, 0.4535, 0.1639], ["Ga", "4c", 0, 0.8308, 0.25], ["S", "8f", 0, 0.0887, 0.1237], ["S", "8f", 0, 0.3612, 0.0413]], "relaxed_in": "r²SCAN", "starting_structure": "a calculated one from the Alexandria database"}, "values": {"sites": {"Sc1": {"Vzz_1e21_V_per_m2": -1.56, "asymmetry": 0.13, "isotope": "45Sc", "quadrupole_coupling_size_MHz": 8.29, "highest_NQR_line_MHz": 1.77}, "Sc2": {"Vzz_1e21_V_per_m2": -1.09, "asymmetry": 0.99, "isotope": "45Sc", "quadrupole_coupling_size_MHz": 5.82, "highest_NQR_line_MHz": 1.12}, "Sc3": {"Vzz_1e21_V_per_m2": -0.45, "asymmetry": 0.91, "isotope": "45Sc", "quadrupole_coupling_size_MHz": 2.4, "highest_NQR_line_MHz": 0.468}, "Sc4": {"Vzz_1e21_V_per_m2": -1.62, "asymmetry": 0.04, "isotope": "45Sc", "quadrupole_coupling_size_MHz": 8.62, "highest_NQR_line_MHz": 1.85}, "Ga": {"Vzz_1e21_V_per_m2": -2.88, "asymmetry": 0.94, "Vzz_axis": "along b", "isotope": "69Ga", "quadrupole_coupling_size_MHz": 11.9, "highest_NQR_line_MHz": 6.77}, "S1": {"Vzz_1e21_V_per_m2": -1.09, "asymmetry": 0.08, "isotope": "33S", "quadrupole_coupling_size_MHz": 1.84, "highest_NQR_line_MHz": 0.919}, "S2": {"Vzz_1e21_V_per_m2": -0.71, "asymmetry": 0.24, "isotope": "33S", "quadrupole_coupling_size_MHz": 1.2, "highest_NQR_line_MHz": 0.606}}}, "ground_state": {"method": "r²SCAN", "program": "dft", "energy_above_hull_meV_per_atom": 0, "magnetic_order": "none"}, "notes_on_the_results": {"notes": ["By Löwdin's projections, Ga's p orbital along the axis of Vzz holds 1.03 electrons, and the two across it 0.95 each on average. These counts move charge from anions to cations, so they compare only between sites with like neighbours, and to about 0.03 electron. In our tests an imbalance of under 0.2 electron followed the gradient poorly.", "At Sc1, Sc2, Sc3, Sc4, S1 and S2, a coarser mesh of k-points may change the gradient by up to a quarter, or by 0.04 × 10²¹ V/m² where it is small.", "Where the asymmetry is near 1, Vzz's sign and axis say little."]}, "run_times": {"this_property": ["r²SCAN single point with electric field gradients, 2 runs (22 atoms): 19 s (216 k-points) and 37 s (540 k-points) on 16 vCPUs (Intel Xeon).", "r²SCAN single point (22 atoms, 216 k-points): 69 s on 16 vCPUs (Intel Xeon).", "Together these used 33 vCPU-minutes."]}}